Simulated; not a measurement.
{"formula": "Sr2MgUO6", "space_group": "P2_1/c", "property": "elastic stiffness", "method": {"name": "r²SCAN, from the stresses under strains of about 1% with the atoms relaxed, at 0 K", "program": "dft", "known_error": "In our tests of r²SCAN on semiconductors and insulators without moments, the bulk modulus was typically 6% from the measured one (167 crystals), and the shear modulus 4%, mostly too high (57)."}, "notes": ["The constants are the independent ones, in Voigt's notation, with x along a and y in the plane of a and b.", "The first three moduli are a polycrystal's, as Hill's means of Reuss's and Voigt's bounds, and they give the sound speeds and the Debye temperature. The hydrostatic bulk modulus is a single crystal's, in the limit of zero pressure. The minimum conductivity is Cahill's estimate of what vibrations alone would carry in the same solid fully disordered, at high temperature, and isn't the crystal's.", "An elastically stable crystal can still have unstable vibrations.", "The values leave out spin–orbit coupling.", "The remaining notes are on the crystal's structure and ground state.", "Where empty 5f levels set the gap, that in r²SCAN can be far narrower than a hybrid functional's, and we haven't tested it against measurement.", "With spin–orbit coupling a gap in r²SCAN is usually too narrow, so it needn't be nearer the real one than the gap without."], "structure": {"cell": {"a": 5.789, "b": 5.823, "c": 10.009, "beta": 125.16}, "sites": [["Sr", "4e", 0.2412, 0.0332, 0.7487], ["Mg", "2a", 0, 0, 0], ["U", "2d", 0.5, 0, 0.5], ["O", "4e", 0.1779, 0.2122, 0.462], ["O", "4e", 0.2468, 0.7167, 0.4592], ["O", "4e", 0.3268, 0.0186, 0.2518]], "relaxed_in": "r²SCAN", "starting_structure": "a calculated one from the Materials Project"}, "values": {"bulk_modulus_GPa": 120, "shear_modulus_GPa": 57.5, "young_modulus_GPa": 149, "poisson_ratio": 0.29, "elastically_stable": true, "elastic_constants_GPa": {"C11": 204, "C12": 80.8, "C13": 92.2, "C22": 185, "C23": 81.1, "C33": 189, "C44": 70.7, "C55": 62.8, "C66": 48.9, "C15": -1.0, "C25": 1.2, "C35": 0.3, "C46": 1.7}, "density_g_per_cm3": 6.42, "hydrostatic_bulk_modulus_GPa": 120, "bulk_modulus_bounds_GPa": [120, 121], "shear_modulus_bounds_GPa": [56.9, 58.1], "universal_anisotropy_index": 0.1, "bulk_over_shear_modulus": 2.09, "young_moduli_along_x_y_z_GPa": [148, 139, 135], "linear_compressibilities_along_x_y_z_per_TPa": [2.4, 3.15, 2.76], "longitudinal_sound_speed_km_per_s": 5.54, "transverse_sound_speed_km_per_s": 2.99, "mean_sound_speed_km_per_s": 3.34, "debye_temperature_K": 415, "minimum_lattice_thermal_conductivity_W_per_m_K": 1.1}, "ground_state": {"method": "r²SCAN", "program": "dft", "energy_above_hull_meV_per_atom": 9, "magnetic_order": "none"}, "run_times": {"this_property": ["r²SCAN relaxation in a fixed cell for the elastic constants, 9 runs (20 atoms, 72 k-points): from 85 s (4 steps) to 6.1 min (6 steps) on 4 vCPUs, summing to 22 min."]}}